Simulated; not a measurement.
{"formula": "Au2ZnBi", "space_group": "P2_1/m", "property": "Bader charges", "method": {"name": "r²SCAN, with Bader's analysis of the density", "program": "our DFT code", "known_error": "In our tests on over 100 crystals, our DFT code's and VASP's mean charges of an element differed by 0.01 e in the median, and by about 0.3 e at most, in perchlorates, where our DFT code's match a calculation with all the electrons."}, "notes": ["A Bader charge is not an oxidation state: in a salt it's usually smaller, and in an alloy it also counts how the atoms share the space.", "Our own script averages the atoms' charges, and gives any maximum of the density on a bond between two like atoms of a non-metal or metalloid to those atoms.", "Electrons between the atoms, as in an electride, count as an atom's unless the density has a maximum there.", "The values leave out spin–orbit coupling."], "structure": {"cell": {"a": 5.567, "b": 4.324, "c": 7.201, "beta": 109.84}, "sites": [["Au", "2e", 0.1645, 0.25, 0.2383], ["Au", "2e", 0.2029, 0.25, 0.8439], ["Zn", "2e", 0.7011, 0.25, 0.9232], ["Bi", "2e", 0.7149, 0.25, 0.4166]], "relaxed_in": "r²SCAN", "starting_structure": "a calculated one from the Alexandria database"}, "values": {"mean_charges_e": {"Au": -0.58, "Zn": 0.59, "Bi": 0.57}, "mean_basin_volumes_Å3": {"Au": 22.0, "Zn": 12.9, "Bi": 24.7}}, "ground_state": {"method": "r²SCAN", "program": "our DFT code", "energy_above_hull_meV_per_atom": 47, "magnetic_order": "none"}, "run_times": {"this_property": ["Our DFT code, r²SCAN single point with Bader charges (8 atoms, 560 k-points): 13 s on 16 vCPUs (AMD EPYC)."]}}